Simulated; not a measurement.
{"material": "Pd(111) on Y₂Si₂O₇(110) (thortveitite structure)", "family": "metal films on oxides and halides", "design": {"metal": "Pd(111)", "substrate": "Y2Si2O7(110)"}, "interface": "Pd(111) on Y₂Si₂O₇(110) (thortveitite structure)", "metal_structure": "fcc", "model": "A clean film on a clean face, at 0 K. It is strained to a common cell with at least six of its atoms to a layer, and never to a smaller one or a multiple of that, even where the two lattices match, so it usually meets the face at many different sites. The work of adhesion is the work to part them, or twice the metal's surface energy if that is less. The contact angle follows from it by the Young–Dupré equation.", "method": "r²SCAN+rVV10 with PAW at 450 eV, in the DFT code. The learned potential PET-MAD searched for the face's reconstruction and the film's placing, and DFT relaxed the lowest that it found, with the ceramic's lower half held and the film's outer layers rigid. There is no dipole correction. Each material's crystal and surface energy, and an insulator's band edges, were calculated once beforehand, and aren't among this design's timed runs.", "check_against_measurements": {"summary": "The work of adhesion was compared with published wetting, mostly read at second hand (Harding 1970, Ogino 1973, Li 1992, Gladkikh 2015, and others). Nearly all is of liquid drops, whose works were divided by 0.78, the median ratio of the liquids' measured tensions to the calculated surface energies. On 46 pairs, changes were 0.73 J/m² off, against 0.84 for predicting none, but changes of substrate alone were no better than predicting none, and Fe, Co and Ni on silica came out about 1 J/m² too low. So the least change is supported only for a change of metal. A single contact angle, fitted to all pairs, does better, at 0.60. Pairs that reacted in the laboratory were left out, though some are allowed here, such as Ti on MgO. The angle was not scored, and the height and the barrier are unchecked. Three pairs that were found later, on Y₂O₃ and BaTiO₃, were missed by 0.4 to 0.6 J/m², and leave those figures nearly as they are. Only 16 of the listed crystals were compared, so the rest are unchecked, as are films of Sb, Bi and compounds.", "properties": {"work of adhesion": {"bar": "missed, with an error in a change of 0.73 J/m² where at most 0.45 was allowed, and 73% of signs right where 80% were needed", "least_change_taken_as_resolved": "0.8 J/m²"}}, "failed": {"a work of adhesion's change between two substrates": "an error in a change of 0.68 J/m², against a bar of 0.45 and 0.60 for predicting no change"}}, "work_of_adhesion_J_per_m2": 1.09, "work_to_part_J_per_m2": 1.09, "work_to_part_before_sides_relax_J_per_m2": 1.24, "work_to_part_by_PET_MAD_J_per_m2": 0.78, "given_back_as_sides_relax_J_per_m2": {"film": 0.03, "ceramic": 0.13}, "contact_angle_degrees": 115, "metal_surface_energy_J_per_m2": 1.89, "ceramic_surface_energy_mean_of_both_faces_J_per_m2": 1.31, "first_layer_above_highest_ceramic_atom_angstrom": 2.12, "first_layer_to_nearest_ceramic_atom": {"Pd–O": {"least_angstrom": 2.15, "mean_angstrom": 2.72, "film_atoms": 12, "film_atoms_near_the_least": 6, "near_means_within_angstrom": 0.35}, "Pd–Y": {"least_angstrom": 2.84, "mean_angstrom": 3.28, "film_atoms": 12, "film_atoms_near_the_least": 5, "near_means_within_angstrom": 0.35}, "Pd–Si": {"least_angstrom": 3.26, "mean_angstrom": 3.69, "film_atoms": 12, "film_atoms_near_the_least": 6, "near_means_within_angstrom": 0.35}}, "in_the_top_angstrom_of_a_cell_of_the_bare_face": "2 O, 1 Y and 1 Si", "area_angstrom2": 79.3, "film_principal_strains": [0.0484, -0.0387], "angle_as_laid_between_film_shortest_in_plane_bond_and_face_shortest_repeat_degrees": 20.7, "k_mesh": [5, 2, 1], "electron_barrier_with_HSE06_edges_eV": 3.15, "ceramic_HSE06_gap_on_its_mesh_eV": 6.62, "barrier_range_over_the_middle_atoms_eV": 0.31, "barrier_definition": "The bulk's HSE06 conduction edge, lined up on the electrostatic potential at the slab's middle atoms, less the slab's r²SCAN+rVV10 Fermi level. The range is the span of those atoms' line-ups. That span is between single sites of a thin, relaxed slab, and isn't the mean's error. In 173 test designs the innermost atoms alone moved the mean by at most about 0.25 eV.", "bulk_HSE06_and_r2SCAN_edges_seconds_on_16_CPUs": 20, "crystals": ["Y₂Si₂O₇ is indexed in C2/m, with a = 6.875 Å, b = 8.963 Å, c = 4.717 Å, β = 101.7°, as DFT relaxed it. It started from the Crystallography Open Database's entry 2013549, which PET-MAD relaxed first."], "structure_relaxed_by_PET_MAD": {"cell_angstrom": [[-0.699, 5.605, 0.0], [-14.151, 0.0, 0.0], [0.0, 0.0, 29.542]], "elements": ["O", "O", "O", "O", "O", "O", "Y", "Y", "Y", "Si", "Si", "Si", "O", "O", "O", "O", "O", "O", "O", "O", "O", "Si", "Si", "Si", "Y", "Y", "Y", "O", "O", "O", "O", "O", "O", "O", "O", "O", "O", "O", "O", "Y", "Y", "Y", "Si", "Si", "Si", "O", "O", "O", "O", "O", "O", "O", "O", "O", "Si", "Si", "Si", "Y", "Y", "Y", "O", "O", "O", "O", "O", "O", "Pd", "Pd", "Pd", "Pd", "Pd", "Pd", "Pd", "Pd", "Pd", "Pd", "Pd", "Pd", "Pd", "Pd", "Pd", "Pd", "Pd", "Pd", "Pd", "Pd", "Pd", "Pd", "Pd", "Pd", "Pd", "Pd", "Pd", "Pd", "Pd", "Pd", "Pd", "Pd", "Pd", "Pd", "Pd", "Pd", "Pd", "Pd", "Pd", "Pd", "Pd", "Pd", "Pd", "Pd", "Pd", "Pd", "Pd", "Pd"], "positions_angstrom": [[-7.64, 3.027, 5.726], [-2.923, 3.027, 5.726], [-12.356, 3.027, 5.726], [-4.449, 0.73, 5.5], [-13.883, 0.73, 5.5], [-9.166, 0.73, 5.5], [-6.667, 4.925, 6.073], [-1.95, 4.925, 6.073], [-11.384, 4.925, 6.073], [-8.317, 1.747, 6.428], [-3.6, 1.747, 6.428], [-13.034, 1.747, 6.428], [-7.196, 0.748, 7.148], [-2.479, 0.748, 7.148], [-11.913, 0.748, 7.148], [-9.236, 2.3, 7.691], [-4.519, 2.3, 7.691], [-13.953, 2.3, 7.691], [-6.013, 4.511, 8.093], [-1.296, 4.511, 8.093], [-10.73, 4.511, 8.093], [-5.144, 3.315, 8.805], [-0.427, 3.315, 8.805], [-9.861, 3.315, 8.805], [-6.802, 0.303, 9.303], [-2.085, 0.303, 9.303], [-11.519, 0.303, 9.303], [-8.688, 4.018, 9.692], [-3.972, 4.018, 9.692], [-13.405, 4.018, 9.692], [-6.093, 2.366, 9.723], [-1.376, 2.366, 9.723], [-10.81, 2.366, 9.723], [-8.222, 1.029, 10.909], [-3.496, 1.019, 10.947], [-12.926, 1.012, 10.925], [-6.356, 5.03, 11.063], [-1.632, 5.004, 11.026], [-11.077, 5.021, 11.048], [-7.537, 3.123, 11.379], [-2.808, 3.109, 11.378], [-12.239, 3.107, 11.389], [-9.153, 0.096, 11.868], [-4.428, 0.079, 11.902], [-13.853, 0.05, 11.859], [-8.979, 4.544, 12.617], [-4.242, 4.509, 12.62], [-13.689, 4.483, 12.603], [-5.037, 1.102, 13.034], [-0.312, 1.052, 12.988], [-9.763, 1.149, 12.963], [-6.958, 2.866, 13.514], [-2.202, 2.768, 13.528], [-11.7, 2.806, 13.551], [-5.947, 1.782, 14.217], [-1.194, 1.668, 14.213], [-10.641, 1.744, 14.21], [-8.245, 4.232, 14.704], [-3.486, 4.117, 14.696], [-13.006, 4.164, 14.721], [-9.657, 2.617, 15.151], [-4.993, 2.654, 15.187], [-0.192, 2.473, 15.19], [-6.78, 0.652, 14.998], [-1.994, 0.495, 14.966], [-11.388, 0.533, 14.969], [-9.9, 5.278, 17.321], [-7.421, 4.318, 17.403], [-19.12, 3.405, 17.286], [-16.946, 5.458, 17.249], [-14.497, 4.484, 17.325], [-11.994, 3.49, 17.351], [-10.248, 8.098, 17.273], [-7.789, 7.076, 17.232], [-19.455, 6.212, 17.358], [-17.287, 8.23, 17.327], [-14.816, 7.323, 17.244], [-12.357, 6.278, 17.209], [-10.806, 6.664, 19.546], [-8.327, 5.706, 19.583], [-19.986, 4.777, 19.576], [-17.876, 6.718, 19.567], [-15.385, 5.808, 19.533], [-12.909, 4.829, 19.559], [-10.437, 3.852, 19.586], [-8.686, 8.463, 19.548], [-20.36, 7.589, 19.575], [-17.507, 3.936, 19.514], [-15.737, 8.589, 19.584], [-13.274, 7.597, 19.543], [-11.71, 8.003, 21.795], [-9.235, 7.069, 21.795], [-6.76, 6.135, 21.795], [-18.785, 8.003, 21.795], [-16.31, 7.069, 21.795], [-13.835, 6.135, 21.795], [-11.36, 5.201, 21.795], [-8.885, 4.267, 21.795], [-6.41, 3.333, 21.795], [-18.435, 5.201, 21.795], [-15.96, 4.267, 21.795], [-13.485, 3.333, 21.795], [-9.826, 5.512, 24.042], [-7.352, 4.578, 24.042], [-19.027, 3.644, 24.042], [-16.902, 5.512, 24.042], [-14.427, 4.578, 24.042], [-11.952, 3.644, 24.042], [-10.176, 8.314, 24.042], [-7.701, 7.38, 24.042], [-19.377, 6.446, 24.042], [-17.252, 8.314, 24.042], [-14.777, 7.38, 24.042], [-12.302, 6.446, 24.042]]}, "structure_relaxed_by_DFT": {"cell_angstrom": [[-0.699, 5.605, 0.0], [-14.151, 0.0, 0.0], [0.0, 0.0, 29.542]], "elements": ["O", "O", "O", "O", "O", "O", "Y", "Y", "Y", "Si", "Si", "Si", "O", "O", "O", "O", "O", "O", "O", "O", "O", "Si", "Si", "Si", "Y", "Y", "Y", "O", "O", "O", "O", "O", "O", "O", "O", "O", "O", "O", "O", "Y", "Y", "Y", "Si", "Si", "Si", "O", "O", "O", "O", "O", "O", "O", "O", "O", "Si", "Si", "Si", "Y", "Y", "Y", "O", "O", "O", "O", "O", "O", "Pd", "Pd", "Pd", "Pd", "Pd", "Pd", "Pd", "Pd", "Pd", "Pd", "Pd", "Pd", "Pd", "Pd", "Pd", "Pd", "Pd", "Pd", "Pd", "Pd", "Pd", "Pd", "Pd", "Pd", "Pd", "Pd", "Pd", "Pd", "Pd", "Pd", "Pd", "Pd", "Pd", "Pd", "Pd", "Pd", "Pd", "Pd", "Pd", "Pd", "Pd", "Pd", "Pd", "Pd", "Pd", "Pd", "Pd", "Pd"], "positions_angstrom": [[-7.64, 3.027, 5.726], [-2.923, 3.027, 5.726], [-12.356, 3.027, 5.726], [-4.449, 0.73, 5.5], [-13.883, 0.73, 5.5], [-9.166, 0.73, 5.5], [-6.667, 4.925, 6.073], [-1.95, 4.925, 6.073], [-11.384, 4.925, 6.073], [-8.317, 1.747, 6.428], [-3.6, 1.747, 6.428], [-13.034, 1.747, 6.428], [-7.196, 0.748, 7.148], [-2.479, 0.748, 7.148], [-11.913, 0.748, 7.148], [-9.236, 2.3, 7.691], [-4.519, 2.3, 7.691], [-13.953, 2.3, 7.691], [-6.013, 4.511, 8.093], [-1.296, 4.511, 8.093], [-10.73, 4.511, 8.093], [-5.144, 3.315, 8.805], [-0.427, 3.315, 8.805], [-9.861, 3.315, 8.805], [-6.802, 0.303, 9.303], [-2.085, 0.303, 9.303], [-11.519, 0.303, 9.303], [-8.688, 4.018, 9.692], [-3.972, 4.018, 9.692], [-13.405, 4.018, 9.692], [-6.093, 2.366, 9.723], [-1.376, 2.366, 9.723], [-10.81, 2.366, 9.723], [-8.231, 1.023, 10.877], [-3.504, 1.015, 10.927], [-12.93, 1.006, 10.884], [-6.369, 5.025, 11.056], [-1.644, 5.001, 11.024], [-11.09, 5.008, 11.034], [-7.551, 3.116, 11.369], [-2.816, 3.103, 11.374], [-12.253, 3.1, 11.382], [-9.169, 0.1, 11.839], [-4.44, 0.081, 11.885], [-13.86, 0.063, 11.834], [-9.004, 4.55, 12.601], [-4.264, 4.508, 12.609], [-13.71, 4.499, 12.597], [-5.051, 1.128, 12.995], [-0.303, 1.135, 12.91], [-9.788, 1.192, 12.893], [-6.998, 2.859, 13.502], [-2.251, 2.742, 13.534], [-11.738, 2.799, 13.549], [-5.98, 1.77, 14.184], [-1.195, 1.655, 14.174], [-10.658, 1.732, 14.167], [-8.293, 4.221, 14.68], [-3.526, 4.098, 14.675], [-13.038, 4.155, 14.706], [-9.667, 2.586, 15.114], [-5.032, 2.635, 15.165], [-0.208, 2.46, 15.165], [-6.802, 0.623, 14.944], [-1.926, 0.424, 14.9], [-11.368, 0.495, 14.915], [-9.911, 5.239, 17.322], [-7.432, 4.284, 17.384], [-19.135, 3.358, 17.273], [-16.965, 5.391, 17.244], [-14.504, 4.443, 17.336], [-12.007, 3.452, 17.342], [-10.268, 8.058, 17.255], [-7.803, 7.037, 17.23], [-19.47, 6.165, 17.334], [-17.308, 8.181, 17.321], [-14.837, 7.274, 17.236], [-12.372, 6.231, 17.199], [-10.795, 6.669, 19.524], [-8.313, 5.718, 19.56], [-19.979, 4.783, 19.548], [-17.871, 6.703, 19.545], [-15.383, 5.803, 19.515], [-12.899, 4.834, 19.536], [-10.427, 3.849, 19.565], [-8.678, 8.464, 19.529], [-20.348, 7.598, 19.553], [-17.504, 3.928, 19.496], [-15.732, 8.575, 19.565], [-13.272, 7.585, 19.524], [-11.686, 8.031, 21.76], [-9.212, 7.097, 21.76], [-6.736, 6.162, 21.76], [-18.762, 8.031, 21.76], [-16.287, 7.097, 21.76], [-13.812, 6.162, 21.76], [-11.337, 5.228, 21.76], [-8.862, 4.294, 21.76], [-6.387, 3.36, 21.76], [-18.412, 5.228, 21.76], [-15.937, 4.294, 21.76], [-13.462, 3.36, 21.76], [-9.803, 5.54, 24.007], [-7.328, 4.606, 24.007], [-19.004, 3.672, 24.007], [-16.879, 5.54, 24.007], [-14.404, 4.606, 24.007], [-11.929, 3.672, 24.007], [-10.153, 8.342, 24.007], [-7.678, 7.408, 24.007], [-19.354, 6.474, 24.007], [-17.228, 8.342, 24.007], [-14.753, 7.408, 24.007], [-12.278, 6.474, 24.007]]}, "run_times": ["search of a film's placings with PET-MAD (114 atoms): 99 s on 16 vCPUs (AMD EPYC).", "r²SCAN+rVV10 relaxation of a slab, 5 runs (48 to 114 atoms): 61 to 236 s each on 16 vCPUs (AMD EPYC, Intel Xeon).", "r²SCAN+rVV10 levels of a slab (114 atoms): 90 s on 16 vCPUs (AMD EPYC)."]}